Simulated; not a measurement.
{"formula": "Ba2SrWO6", "space_group": "R-3", "property": "surface energy and band edges", "of": {"face": "(0 0 0 1)", "termination": "half a plane of Sr, with Ba at 1.18 Å beneath it as cut"}, "method": {"name": "r²SCAN on a slab, with HSE06 for the band edges that are marked so", "program": "dft", "known_error": "In our tests on ten faces, ionisation energies were on average 0.4 eV off in HSE06 and 0.8 in r²SCAN, and up to 1.1 and 1.7 too low (MgO), and seven faces' affinities 0.3 and 0.4 eV off on average, and up to 0.9 and 1.2; the surface energy is untested."}, "notes": ["The cut leaves half of one plane on each side, and a face that ends in a whole plane can have very different values.", "The cut breaks 18.5 Ba–O (2.97 Å) and 9.2 Sr–O (2.43 Å) bonds per nm², for the two new faces together.", "The slab is bare and stoichiometric. A learned potential (PET-OMat) chose its cut and starting positions, from which r²SCAN relaxed it, with its middle held. A reconstruction may have been missed.", "The values leave out spin–orbit coupling.", "The remaining notes are on the crystal's structure and ground state.", "In a wide-gap oxide of Ti, V, Nb, Ta, Mo or W, the gap in r²SCAN is typically 0 to 15% below the measured edge of absorption, by our tests."], "values": {"surface_energy_J_per_m2": 1.02, "ionisation_energy_eV": 3.42, "electron_affinity_eV": -0.04, "ionisation_energy_hse06_eV": 4.08, "electron_affinity_hse06_eV": -0.38, "tensile_surface_stress_averaged_over_directions_N_per_m": 1.5, "outer_atoms_move_out_from_slab_middle_A": {"Sr": -0.16}}, "structure": {"cell": {"a": 6.125, "c": 14.634}, "sites": [["Ba", "6c", 0, 0, 0.2525], ["Sr", "3a", 0, 0, 0], ["W", "3b", 0, 0, 0.5], ["O", "18f", 0.0444, 0.4612, 0.2426]], "relaxed_in": "r²SCAN", "starting_structure": "a calculated one from the Materials Project", "slab": {"atoms": 100, "thickness_A": 24.4, "surface_cell": {"a": 6.12, "b": 10.61, "gamma": 90.0}}}, "ground_state": {"method": "r²SCAN", "program": "dft", "energy_above_hull_meV_per_atom": 0, "magnetic_order": "none"}, "notes_on_the_results": {"notes": ["The slab's lowest empty level lies 0.7 eV below the crystal's conduction band. It isn't counted as a state of the face, since it is bound by under 0.7 eV, if at all, and so probably spreads into the vacuum."]}, "run_times": {"this_property": ["The learned potential PET-OMat, first guess at the structure, which DFT may not use (10 atoms): 10 s on 4 vCPUs (AMD EPYC).", "The learned potential PET-OMat, screening and relaxations of candidate slabs, 3 runs (at most 128 atoms): from 78 s (1 face) to 9.8 min (12 faces) on 16 vCPUs, summing to 13 min.", "r²SCAN single point, 8 runs (cell with vacuum): from 19 s (60 atoms, 4 k-points) to 78 s (100 atoms, 8 k-points) on 16 vCPUs (AMD EPYC), summing to 5.6 min.", "r²SCAN single point, 4 runs: from 11 s (10 atoms, 96 k-points) to 24 s (30 atoms, 4 k-points, cell with vacuum) on 4 vCPUs (AMD EPYC), summing to 72 s.", "r²SCAN relaxation in a fixed cell, 6 runs (cell with vacuum): from 32 s (30 atoms, 9 k-points, 8 steps) to 89 s (100 atoms, 6 k-points, 6 steps) on 16 vCPUs (AMD EPYC), summing to 5.5 min.", "r²SCAN single point with band energies, 3 runs (cell with vacuum): from 90 s (50 atoms, 16 k-points, bands at 20 k-points) to 2.1 min (100 atoms, 8 k-points, bands at 17 k-points) on 16 vCPUs (AMD EPYC), summing to 5.6 min.", "r²SCAN single point with band energies, 2 runs (10 atoms, bands at 1 k-point): 4 s (3×3×3 k-mesh) and 5 s (50 k-points) on 4 vCPUs (AMD EPYC).", "HSE06 single point with band energies (10 atoms, 3×3×3 k-mesh, bands at 2 k-points): 17 s on 16 vCPUs (AMD EPYC).", "HSE06 single point, 2 runs (4 k-points, cell with vacuum): 5.9 min (30 atoms) and 26 min (60 atoms) on 16 vCPUs (AMD EPYC).", "Together these used 17 vCPU-hours.", "These runs were for 3 cuts of its faces together."]}}